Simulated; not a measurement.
{"formula": "Pb3ZrTi2O9", "space_group": "Pmm2", "property": "point defect", "of": {"defect": "O vacancy", "site": ["O", "1d", 0.5, 0.5, 0.1114]}, "method": {"name": "r²SCAN supercell at one k-point, searched from several starting structures in PBEsol, corrected for its size, and set against HSE06's band edges", "program": "VASP 6.6.1, with our DFT code for the band edges and the permittivity, and pydefect 0.10.1 for the correction", "known_error": "Seven anion vacancies' levels were 0.6 eV from measured ones on average; formation energies were 0.5 eV off for Schottky and Frenkel pairs, nearly all in halides, and a like calculation of neutral oxygen vacancies was 0.8 eV off."}, "notes": ["In such a compound of Pb and Ti, HSE06's gap may be too wide as well as too narrow, and the levels' depths err with it. The edges' error also passes into the formation energies of charged states, and of those with a shallow or localised carrier.", "The remaining notes are on the crystal's structure and ground state.", "The gap in r²SCAN is typically 20 to 30% too narrow, by our tests."], "caution": "Some of these results are doubtful; see the notes after them.", "structure": {"cell": {"a": 3.965, "b": 11.792, "c": 4.367}, "sites": [["Pb", "1a", 0, 0, 0], ["Pb", "2g", 0, 0.3251, 0.0011], ["Zr", "1d", 0.5, 0.5, 0.5586], ["Ti", "2h", 0.5, 0.1622, 0.5511], ["O", "1b", 0, 0.5, 0.6613], ["O", "1c", 0.5, 0, 0.6529], ["O", "1d", 0.5, 0.5, 0.1114], ["O", "2g", 0, 0.1625, 0.6438], ["O", "2h", 0.5, 0.163, 0.1517], ["O", "2h", 0.5, 0.3231, 0.6486]], "relaxed_in": "r²SCAN", "starting_structure": "a calculated one from the Materials Project"}, "values": {"host_band_gap_eV": 3.39, "stable_charges": null, "transition_levels": [{"charges": "+2/+1", "above_valence_band_eV": null, "below_conduction_band_eV": null}, {"charges": "+1/0", "above_valence_band_eV": null, "below_conduction_band_eV": null}], "formation_energy_with_fermi_level_at_valence_band_top_eV": {"+2": -2.84, "+1": null, "0": null}, "formation_energy_with_fermi_level_in_mid_gap_eV": 0.55, "growth_for_these_energies": {"favours_the_defect": "most", "chemical_potentials_from_elements_at_0_K_eV": {"O": -2.5}, "in_equilibrium_with": ["the phases into which the crystal would decompose, in its place", "elemental Pb", "solid PbO from the Materials Project"]}, "opposite_growth": {"chemical_potentials_from_elements_at_0_K_eV": {"O": -1.1}, "in_equilibrium_with": ["the phases into which the crystal would decompose, in its place", "O₂ gas at 1000 K and 1 bar"], "adds_to_formation_energy_eV": 1.4}, "unpaired_electrons": {"+2": 0, "+1": 1}}, "ground_state": {"method": "r²SCAN", "program": "our DFT code", "energy_above_hull_meV_per_atom": 23, "magnetic_order": "none"}, "notes_on_the_results": {"notes": ["Charges from +2 to 0 were calculated, in a supercell of 90 atoms whose images lie 9.6 Å apart. There, at one mean-value k-point, away from Γ, VASP relaxed seven defect structures with PBEsol, and then, with r²SCAN, the best at each charge that the defect held. A relaxation stops, often at its first step in the second functional, once it is predicted to gain under 4 meV more in the first or 8 meV in the second, and that gain is counted. One that runs out of steps may have up to 50 meV left. The size correction (after Kumagai and Oba) uses a static permittivity of 18 to 131 by axis. Of three sites it is on the one that is lowest at a charge of +2, by 0.82 and 1.05 eV in PBEsol. Its other charges were started only there, and on another site its levels may differ. Of the six sites that O has, only three were calculated.", "Aligned by the mean electrostatic potential, HSE06's valence-band top lies 0.39 eV below r²SCAN's, and its conduction-band bottom 0.54 eV above r²SCAN's, whose gap is 2.46 eV with the supercell's settings. These values leave out spin–orbit coupling, which narrows the ground state's gap by 0.02 eV. Unless it is said below, a deep level stays put while those edges move, so its depth changes by that edge's shift.", "It isn't known whether the defect can turn negative.", "At a charge of +2, its nearest Zr (at first 1.95 Å away) moves about 0.55 Å outwards. At a charge of +1 the defect has the localised electron. 71% of its orbital is on one Ti, with 8% on another Ti nearby. The first Ti's 6 bonds to O, of 1.78 to 2.57 Å, lengthen by between 0.03 and 0.08 Å.", "These energies put the crystal 23 meV per atom above its competing phases of other formulas, which is within the functional's error, so it is taken as level with them, which narrows the chemical potentials' range or fixes them.", "The following capture's numbers are only for information, and aren't settled, since the energy of one of its two charges isn't. At a charge of +1 the defect can capture a hole from the valence-band top, which frees 3.08 eV. The atoms then move, by 1.6 amu^½ Å in mass-weighted distance, and give 0.60 eV to phonons, so the emission peaks at 2.48 eV. Of that relaxation, 0.24 eV is the correction for the cell's size, mostly for the ions' polarisation beyond it. The motion and its forces are only those within the cell. By the forces that set off that motion, the phonons' mean energy is 76 meV, and so the Huang–Rhys factor is 7.9. That makes the band 0.50 eV wide at half its height in the cold, and 0.53 eV at 300 K. The two states' parabolas cross 2.6 eV up, which is the classical barrier to capture without light. Any error in HSE06's gap passes into these energies.", "These further numbers aren't settled. A state at a charge of 0 isn't counted, since this method can't put a further, loosely held electron on the same footing as the trapped first one. If it is counted, then by r²SCAN's own states, at +2 and 0, without the trapped one, (+2/0) lies 0.41 eV below the conduction-band bottom.", "The charge +1 may not be stable, since r²SCAN's own state with two electrons binds each more deeply, so its energy and levels aren't settled.", "These numbers aren't settled, and are only for information. The charges that came out stable are +2, +1 and 0. With the Fermi level at the valence-band top, the formation energy came out at 0.24 eV at a charge of +1 and 3.63 eV or less at 0. A bound isn't a run's energy, but that of the next charge with a weakly bound carrier added. A localised carrier's energy is from an orbital of the distorted cell without it, and moves with its band edge from r²SCAN to HSE06. Counted from the valence-band top, the runs put the level (+2/+1) at 3.08 eV.", "O₂ is taken as no richer than at 1000 K and 1 bar, and all else is at 0 K. With the Fermi level less than 1.42 eV above the valence-band top its energy is below zero, so it would form until it had pushed the Fermi level back.", "Another form of this crystal is 2 meV per atom lower, so this one may be unstable to a distortion that this supercell can't hold."]}, "run_times": {"this_property": ["Our DFT code, r²SCAN single point (15 atoms, 50 k-points): 11 s on 4 vCPUs (AMD EPYC).", "Our DFT code, HSE06 single point with band energies (15 atoms, 50 k-points, bands at 5 k-points): 1.9 min on 16 vCPUs (AMD EPYC).", "Our DFT code, r²SCAN single point with band energies (15 atoms, 96 k-points, bands at 4 k-points): 15 s on 4 vCPUs (AMD EPYC).", "Our DFT code, r²SCAN DFPT Γ-point phonons, permittivity and Born charges with their ground state (15 atoms, 72 k-points, further k-points of its own for the field's response): 53 s on 16 vCPUs (AMD EPYC).", "Our DFT code, r²SCAN DFPT Γ-point phonons with their ground state (15 atoms, 288 k-points): 2.2 min on 16 vCPUs (AMD EPYC).", "pydefect, finite-size charge corrections, 11 runs: 2 to 8 s each on 4 vCPUs, summing to 45 s.", "Its runs, timed or not, include those on the perfect crystal, and any on an element, but not those behind its hull of competing phases."]}}